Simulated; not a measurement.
{"formula": "KGaThBr6", "space_group": "P-31c", "property": "Bader charges", "method": {"name": "r²SCAN+rVV10, with Bader's analysis of the density", "program": "our DFT code", "known_error": "In our tests on over 100 crystals, our DFT code's and VASP's mean charges of an element differed by 0.01 e in the median, and by about 0.3 e at most, in perchlorates, where our DFT code's match a calculation with all the electrons."}, "notes": ["A Bader charge is not an oxidation state: in a salt it's usually smaller, and in an alloy it also counts how the atoms share the space.", "Our own script averages the atoms' charges, and gives any maximum of the density on a bond between two like atoms of a non-metal or metalloid to those atoms.", "The values leave out spin–orbit coupling.", "The remaining notes are on the crystal's structure and ground state.", "The gap of a halide in r²SCAN+rVV10 is typically 25 to 35% too narrow, by our tests.", "With spin–orbit coupling a gap in r²SCAN+rVV10 is usually too narrow, so it needn't be nearer the real one than the gap without."], "structure": {"cell": {"a": 7.727, "c": 13.105}, "sites": [["K", "2b", 0, 0, 0], ["Ga", "2c", "1/3", "2/3", 0.25], ["Th", "2d", "2/3", "1/3", 0.25], ["Br", "12i", 0.0224, 0.3714, 0.6271]], "relaxed_in": "r²SCAN+rVV10", "starting_structure": "a calculated one from the Alexandria database"}, "values": {"mean_charges_e": {"K": 0.86, "Ga": 0.69, "Th": 2.45, "Br": -0.67}, "mean_basin_volumes_Å3": {"K": 22.4, "Ga": 23.8, "Th": 21.4, "Br": 43.5}}, "ground_state": {"method": "r²SCAN+rVV10", "program": "our DFT code", "energy_above_hull_meV_per_atom": 74, "magnetic_order": "none"}, "notes_on_the_results": {"notes": ["The basins leave out 3% of the cell, where the density is under 0.001 electrons per bohr³."]}, "run_times": {"this_property": ["Our DFT code, r²SCAN+rVV10 single point with Bader charges (18 atoms, 75 k-points): 9 s on 16 vCPUs (AMD EPYC)."]}}